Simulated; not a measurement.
{"formula": "C4H10N2O10Zn", "space_group": "C2/c", "property": "band gap", "method": {"name": "HSE06, without phonons or spin–orbit coupling, but for the values that name the coupling", "program": "dft"}, "notes": ["The nitrate ion also absorbs light near 4.1 eV, by an excitation within the ion, which a band gap leaves out (in water at 303 nm: Holliman et al., 2017, Sci. Rep. 7, 11105).", "HSE06's band edges were sought on its k-mesh, at points where the ground state's bands lie at or near their edges, and where its own levels pointed to a narrower gap. So a place that symmetry doesn't fix is usually taken from those bands, and is only rough.", "Coordinates of k are in the reciprocal axes of the conventional cell."], "structure": {"cell": {"a": 13.507, "b": 7.086, "c": 9.852, "beta": 91.21}, "sites": [["N", "8f", 0.1539, 0.0829, 0.2736], ["H", "8f", 0.0295, 0.3759, 0.1209], ["H", "8f", 0.0617, 0.172, 0.4865], ["H", "8f", 0.1621, 0.2599, 0.9862], ["H", "8f", 0.174, 0.3561, 0.7622], ["H", "8f", 0.1711, 0.5117, 0.9788], ["Zn", "4e", 0, 0.8125, 0.25], ["C", "8f", 0.0238, 0.4031, 0.0116], ["C", "8f", 0.1259, 0.3893, 0.9512], ["O", "8f", 0.0392, 0.2658, 0.5526], ["O", "8f", 0.0807, 0.0311, 0.3474], ["O", "8f", 0.1107, 0.3827, 0.8062], ["O", "8f", 0.1574, 0.0241, 0.1563], ["O", "8f", 0.2176, 0.1885, 0.3252]], "relaxed_in": "r²SCAN+rVV10", "starting_structure": "a measured one from the Crystallography Open Database"}, "values": {"band_gap_eV": 5.46, "gap_type": "indirect, but nearly direct", "valence_top_at": "zone-boundary point k = (1, 0, 0)", "conduction_bottom_at": "near k = (1, 0.36, 0)", "least_direct_gap_eV": 5.48, "least_direct_gap_at": "zone-boundary point k = (1, 0, 0)", "band_gap_with_spin_orbit_eV": 5.46}, "ground_state": {"method": "r²SCAN+rVV10", "program": "dft", "energy_above_hull_meV_per_atom": 477, "band_gap_eV": 3.96, "magnetic_order": "none"}, "notes_on_the_results": {"notes": ["Spin–orbit coupling doesn't change the gap in r²SCAN on this structure, and so is taken not to change HSE06's."], "on_the_method": {"known_error": "In our tests on crystals other than halides to which it gave 4 to 6 eV, HSE06 missed 14 measured band gaps by 0.4 eV on average, nearly always too narrow, and 28 edges of absorption by as much, either way."}}, "run_times": {"this_property": ["HSE06 single point with band energies (54 atoms, 18 k-points, bands at 5 k-points): 51 s on 16 vCPUs (AMD EPYC).", "r²SCAN single point, 2 runs (54 atoms): 9 s (24 k-points) and 15 s (96 k-points) on 16 vCPUs (AMD EPYC).", "r²SCAN single point with band energies, 2 runs (54 atoms, 24 k-points): 12 s (bands at 15 k-points) and 21 s (bands at 56 k-points) on 16 vCPUs (AMD EPYC).", "r²SCAN+SOC single point with band energies (54 atoms, 24 k-points, with a search for the band edges over many further k-points): 30 s on 16 vCPUs (AMD EPYC).", "Together these used 37 vCPU-minutes.", "Of these, the runs added for a study of the band edges with spin–orbit coupling (methods run: r²SCAN, r²SCAN+SOC) used 23 vCPU-minutes.", "A calculation may also rest on runs that weren't added for it."]}}